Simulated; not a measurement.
{"formula": "MnPt4CuGa2", "space_group": "P4/mmm", "property": "magnetic moments under pressure", "method": {"name": "r²SCAN, from cells of slightly less and more volume with the shape and atoms relaxed, at 0 K", "program": "dft", "known_error": "In our tests of r²SCAN on three strongly magnetic metals, the net moment's fall with pressure was within 12% of the measured one in two of them, but three times too small in YFe₂, and in 29 crystals whose d ln m/d ln V was 1 or more, another meta-GGA found no magnetic order in half, and typically differed by a factor of two in the rest."}, "notes": ["The values leave out spin–orbit coupling.", "The remaining notes are on the crystal's structure and ground state.", "r²SCAN can give a metal moments that are too large, or that the real one lacks, and can choose the wrong order."], "caution": "Some of these results are doubtful; see the notes after them.", "values": {"log_moment_slope_with_log_volume": 0.4, "hydrostatic_bulk_modulus_GPa": 197}, "structure": {"cell": {"a": 4.509, "c": 5.653}, "sites": [["Mn", "1a", 0, 0, 0], ["Pt", "4i", 0, 0.5, 0.2513], ["Cu", "1d", 0.5, 0.5, 0.5], ["Ga", "1b", 0, 0, 0.5], ["Ga", "1c", 0.5, 0.5, 0]], "relaxed_in": "r²SCAN", "starting_structure": "a calculated one from the Open Quantum Materials Database"}, "ground_state": {"method": "r²SCAN", "program": "dft", "energy_above_hull_meV_per_atom": 53, "magnetic_order": "antiferromagnetic"}, "notes_on_the_results": {"notes": ["With 2% less and more volume (steps of 0.02 in ln V), and the shape and atoms relaxed, in the same magnetic order, the pressure changes by +4.14 and −3.74 GPa, which is a bulk modulus of 197 GPa. Each 1% of volume changes a by 0.37% and c by 0.26%.", "The integral of the spin density's size, which is 0.57 μB per atom, changes by −0.82% when squeezed and by +0.79% when stretched, so d ln m/d ln V is 0.40.", "In this method a strain lowers the structure's energy, so it is mechanically unstable, and these results are for it with its symmetry kept."]}, "run_times": {"this_property": ["r²SCAN relaxation in a fixed cell, 5 runs (16 atoms, 432 k-points, spin-polarised): from 17 s (1 step) to 34 s (3 steps) on 16 vCPUs (AMD EPYC), summing to 2.4 min."]}}